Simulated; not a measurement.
{"formula": "La8RuAu5", "space_group": "I-4", "property": "electric field gradients and quadrupole couplings", "method": {"name": "r²SCAN", "program": "dft", "known_error": "These runs use's own PAW data, which differ from the ground state's."}, "notes": ["The gradients are for atoms at rest. Vzz is the tensor's principal value of largest size. A coupling is the size of eQVzz/h, for the isotope's tabulated quadrupole moment Q (Stone, IAEA, INDC(NDS)-0833, 2021). A site's number counts its element's sites in the structure's order.", "Spin–orbit coupling is left out, which can move the gradients at and beside Au. In our tests it moved some heavy elements' by next to nothing, and Bi's in Bi₂Se₃ by over half."], "caution": "Some of these results are doubtful; see the notes after them.", "values": {"sites": {"La1": {"Vzz_1e21_V_per_m2": 5.39, "asymmetry": 0.71, "isotope": "139La", "quadrupole_coupling_size_MHz": 26.8, "highest_NQR_line_MHz": 5.44}, "La2": {"Vzz_1e21_V_per_m2": 5.0, "asymmetry": 0.75, "isotope": "139La", "quadrupole_coupling_size_MHz": 24.9, "highest_NQR_line_MHz": 5.02}, "Ru": {"Vzz_1e21_V_per_m2": -20.7, "asymmetry": 0.0, "isotope": "101Ru", "quadrupole_coupling_size_MHz": 230, "highest_NQR_line_MHz": 69.0}, "Au1": {"Vzz_1e21_V_per_m2": -16.3, "asymmetry": 0.0, "Vzz_axis": "along c", "isotope": "197Au", "quadrupole_coupling_size_MHz": 215, "highest_NQR_line_MHz": 108}, "Au2": {"Vzz_1e21_V_per_m2": 24.1, "asymmetry": 0.96, "Vzz_axis": "at right angles to c (towards a neighbouring La)", "isotope": "197Au", "quadrupole_coupling_size_MHz": 319, "highest_NQR_line_MHz": 182}}}, "structure": {"cell": {"a": 9.19, "c": 9.57}, "sites": [["La", "8g", 0.0548, 0.1802, 0.3059], ["La", "8g", 0.0649, 0.2876, 0.9421], ["Ru", "2a", 0, 0, 0], ["Au", "2c", 0, 0.5, 0.25], ["Au", "8g", 0.1148, 0.2543, 0.6178]], "relaxed_in": "r²SCAN", "starting_structure": "a calculated one from the Alexandria database"}, "ground_state": {"method": "r²SCAN", "program": "dft", "energy_above_hull_meV_per_atom": 56, "magnetic_order": "none"}, "notes_on_the_results": {"notes": ["By Löwdin's projections in the DFT code, Au1's d orbitals hold 9.57 electrons, and dxy + dx²−y² − (dxz + dyz)/2 − dz² is −0.05, with z along the axis of Vzz; Au2's d orbitals hold 9.57 electrons, and dxy + dx²−y² − (dxz + dyz)/2 − dz² is +0.01, with z along the axis of Vzz. These counts move charge from anions to cations, so they compare only between sites with like neighbours, and to about 0.03 electron. A positive imbalance makes Vzz more positive, but uneven p orbitals, which aren't counted, often outweigh it.", "The gradient at Au1 and Au2 is less sure than the known error says. Those of linear gold(I) were 11 to 38% too small, and those of square-planar gold(III) up to 1.9 mm/s off, most of all where the measured one is near zero.", "At La1, La2 and Ru, a coarser mesh of k-points may change the gradient by up to a quarter, or by 0.04 × 10²¹ V/m² where it is small.", "Where the asymmetry is near 1, Vzz's sign and axis say little."]}, "run_times": {"this_property": ["r²SCAN single point with electric field gradients (14 atoms, 500 k-points): 3.2 min on 4 vCPUs (Intel Xeon).", "r²SCAN single point with electric field gradients on a coarser k-mesh as a check (14 atoms, 6×6×6 k-mesh): 1.8 min on 4 vCPUs (Intel Xeon).", "r²SCAN single point (14 atoms, 6×6×6 k-mesh): 27 s on 16 vCPUs (AMD EPYC).", "Together these used 27 vCPU-minutes."]}}